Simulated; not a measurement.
{"film": "amorphous In–Ga oxide (In:Ga = 3:1)", "defect": "one added H", "method": "Plane-wave PAW DFT in VASP 6.6.1, with the potentials In_d, Ga_d_GW, Zn, O and H, at 450 eV, in a periodic amorphous cell of about 72 metal atoms, made self-consistent at the one k-point (¼, ¼, ¼). Each run begins with a rough one in PBEsol, which in a charged cell gives a BRMIX warning, as it starts from neutral atoms. Every run is a single point at a structure that r²SCAN relaxed in our DFT code, in a cell that a learned potential had quenched. A defect's structure is a minimum from a search about one site. It needn't be the lowest there, nor its charge the stable one. The cell has one defect for about 100 O, and a uniform background cancels any charge. Its O are matched to the perfect film's by the least movement, which also names any vacant site, and a distance from the defect is from the nearest of that site and its H. The O K edge is the absorption of X-rays by one O's 1s electron, in the dipole approximation, as the mean of three polarisations. The cell is made self-consistent, without spin, with a whole 1s electron or half of one taken from that O and from the cell, in the meta-GGA r²SCAN or LAK. With that density held, the empty levels are found at four special k-points. A line's energy is its level, plus the cost in total energy of the whole hole in the same functional, plus one constant for each method, which puts crystalline ZnO's highest peak at 537.6 eV, the median of seven published spectra, which span 1.1 eV. Lines are Gaussians, 1 eV wide at half height, and there are no vibrations or excitations of a second electron. Everything is for 528 to 548 eV. The edge is where the cross-section first reaches 0.25 Mb, the mean energy is weighted by it, and a peak is a maximum that stands out by 3% of the highest. An initial-state shift is the depth of r²SCAN's 1s level with no hole, less the mean in the perfect cell. For that, the levels of the half of the atoms that lie furthest from the defect are aligned with the perfect cell's. The O is the hydroxyl's, or at a vacancy the one within 4 Å whose level the vacancy changes most, up or down. It's compared with the O at the same site of the perfect film. A film's spectrum would be the mean over all its O. The initial-state shifts aren't corrected for the charged defect's periodic images or background. In, Ga and Zn count as bonded to O within 2.65, 2.35 and 2.5 Å, and to H within 2.45, 2.2 and 2.25, and H to O within 1.3.", "film's_making": "The film is modelled by 8 cubic, periodic and stoichiometric cells of 180 atoms, with no surface and no hydrogen of their own. A learned potential cooled each from a melt, at 10 K/ps from 1,900 to 700 K, at no pressure. r²SCAN relaxed the cells to zero pressure, though a cube keeps a shear stress of about 1 GPa, and aged them: it put a vacancy (neutral, and +2) or a proton at each O, or a hydride beside each metal atom, relaxed, undid that and relaxed again, and kept any form that was over 0.04 eV lower with no O–O or metal–metal bond. A wider search can still find lower ones. A sputtered or ALD film isn't made so, and its structure may differ.", "known_errors": "At three sites in r²SCAN with a whole hole, a 3×3×3 mesh in place of the four k-points changed the cross-section by 1% on average, and moved the edge and peaks by at most 0.1 eV, though a faint peak can come or go. No larger cell was tried, and no second code has repeated a spectrum.", "lab_check": "Six measured peaks of crystalline β-Ga₂O₃, In₂O₃ and Mg(OH)₂ were compared with our nearest ones. On the scale that we had fixed beforehand, from the highest peaks of ZnO and MgO, r²SCAN's with a whole hole were 1.0 eV off on average, or 30% of the peaks' spacing, which misses our bar of 15%. That matched different peaks of MgO, so after seeing the spectra we set the scale here on ZnO alone. On it the miss is 0.5 eV (15%) with a whole hole in either functional, which is no fresh test. Half a hole does as well on the oxides, but gives no separate first peak in the hydroxide. The heights weren't checked, and we found no measured spectrum of a film like these or of a defect.", "series": "O K edges: added H atoms in amorphous In–Ga oxide (In:Ga = 3:1)", "cell": {"name": "cell 2, site 74", "atoms_with_no_defect": "In54 Ga18 O108", "side_Å": 13.36, "film's_density_g/cm³": 6.51}, "charge": "+1", "hydrogen_is": "a hydroxyl", "atoms_within_4_Å_of_the_defect_or_described_below,_by_their_numbers_in_this_cell,_xyz_in_Å": "H 180: 0.00 0.00 0.00; O 102: -0.06 0.70 0.67; O 111: -0.77 -1.29 -1.77; O 86: 0.23 -2.67 0.46; In 37: -0.43 0.25 2.72; O 75: 0.69 1.01 -2.57; Ga 60: 1.58 2.12 1.08; O 93: 2.35 -1.28 -1.03; In 11: -1.42 2.47 0.38; O 175: 2.83 0.68 1.07; O 157: 0.56 3.04 -0.25; In 7: -2.58 -0.34 -1.72; O 90: -3.04 -0.62 0.33; In 13: 1.08 -1.18 -2.69; O 74: -2.22 1.78 -1.50; Ga 65: 2.05 -2.59 0.22; O 125: -2.31 1.56 2.12; In 34: -1.23 -3.17 -0.96; O 131: 0.69 2.18 2.75; O 164: -1.14 -1.66 3.00; Ga 59: 3.72 0.03 -0.48; O 158: 1.52 -0.35 3.49; Ga 61: 2.21 2.01 -2.53", "about_this_form": ["The film doesn't go back once this defect is undone, so its changes include a lasting rearrangement."], "O": "atom 102", "is": "a hydroxyl's O", "neighbours_(and_how_many_O_each_metal_has)": "In at 2.13 Å (6 O), Ga at 2.20 Å (5 O), In at 2.25 Å (5 O); H at 0.972 Å", "from_the_defect_Å": 0.97, "in_the_perfect_film": "In at 2.06 Å (4 O), In at 2.09 Å (6 O), Ga at 2.18 Å (5 O), In at 2.22 Å (5 O)", "moved_from_there_Å": 0.2, "initial-state_shift_in_r²SCAN_eV": 0.81, "of_which_the_change_from_the_perfect_film_eV": 0.6, "absorption_in_the_perfect_film": {"cross-section_in_Mb_at_every_0.5_eV_from_528_eV": {"r²SCAN, whole hole": "0.00 0.00 0.00 0.00 0.01 0.04 0.11 0.21 0.39 0.67 0.91 0.98 0.90 0.78 0.68 0.57 0.52 0.61 0.74 0.76 0.68 0.60 0.55 0.56 0.62 0.63 0.61 0.62 0.54 0.45 0.44 0.40 0.32 0.26 0.25 0.25 0.25 0.26 0.28 0.31 0.35", "r²SCAN, half a hole": "0.00 0.00 0.00 0.01 0.03 0.07 0.15 0.26 0.42 0.65 0.85 0.97 1.02 0.94 0.79 0.65 0.64 0.74 0.81 0.84 0.80 0.72 0.69 0.73 0.77 0.76 0.82 0.76 0.63 0.59 0.58 0.49 0.38 0.32 0.31 0.30 0.29 0.29 0.32 0.35 0.40", "LAK, whole hole": "0.00 0.00 0.00 0.00 0.01 0.05 0.12 0.21 0.39 0.66 0.89 0.95 0.89 0.80 0.70 0.55 0.51 0.61 0.73 0.71 0.62 0.55 0.50 0.51 0.58 0.61 0.60 0.59 0.52 0.45 0.44 0.40 0.32 0.25 0.24 0.25 0.25 0.26 0.28 0.32 0.36"}, "peaks_in_eV_(and_Mb)": {"r²SCAN, whole hole": "533.4 (0.98), 537.3 (0.77), 540.3 (0.63)", "r²SCAN, half a hole": "534.0 (1.02), 537.5 (0.84), 541.1 (0.82)", "LAK, whole hole": "533.4 (0.95), 537.2 (0.74), 540.5 (0.61)"}, "edge_eV": {"r²SCAN, whole hole": 531.64, "r²SCAN, half a hole": 531.46, "LAK, whole hole": 531.64}, "mean_energy_eV": {"r²SCAN, whole hole": 538.3, "r²SCAN, half a hole": 538.49, "LAK, whole hole": 538.3}}, "absorption_with_the_defect": {"cross-section_in_Mb_at_every_0.5_eV_from_528_eV": {"r²SCAN, whole hole": "0.00 0.00 0.00 0.00 0.00 0.00 0.00 0.00 0.01 0.03 0.08 0.17 0.34 0.62 0.89 1.12 1.50 1.59 1.05 0.76 0.78 0.87 0.86 0.72 0.56 0.53 0.59 0.66 0.63 0.56 0.52 0.43 0.37 0.36 0.33 0.29 0.26 0.25 0.26 0.30 0.34", "r²SCAN, half a hole": "0.00 0.00 0.00 0.00 0.00 0.00 0.00 0.01 0.03 0.06 0.11 0.18 0.31 0.49 0.74 0.80 0.68 0.73 0.98 1.08 1.12 1.24 1.21 0.97 0.77 0.74 0.83 0.88 0.85 0.82 0.69 0.54 0.49 0.46 0.42 0.35 0.30 0.28 0.30 0.33 0.35", "LAK, whole hole": "0.00 0.00 0.00 0.00 0.00 0.00 0.00 0.00 0.01 0.03 0.07 0.15 0.33 0.62 0.97 1.32 1.65 1.51 0.92 0.69 0.74 0.80 0.82 0.69 0.54 0.49 0.53 0.60 0.60 0.54 0.51 0.45 0.39 0.37 0.34 0.29 0.26 0.24 0.25 0.28 0.33"}, "peaks_in_eV_(and_Mb)": {"r²SCAN, whole hole": "536.3 (1.65), 538.7 (0.88), 541.6 (0.66)", "r²SCAN, half a hole": "535.3 (0.82), 538.7 (1.26), 541.4 (0.88)", "LAK, whole hole": "536.1 (1.68), 538.8 (0.83), 541.8 (0.61)"}, "edge_eV": {"r²SCAN, whole hole": 533.77, "r²SCAN, half a hole": 533.8, "LAK, whole hole": 533.82}, "mean_energy_eV": {"r²SCAN, whole hole": 539.19, "r²SCAN, half a hole": 539.83, "LAK, whole hole": 539.13}}, "change_from_the_perfect_film_eV": {"edge": {"r²SCAN, whole hole": 2.13, "r²SCAN, half a hole": 2.34, "LAK, whole hole": 2.19}, "mean energy": {"r²SCAN, whole hole": 0.88, "r²SCAN, half a hole": 1.34, "LAK, whole hole": 0.83}}, "run_times": ["r²SCAN ground state, with core levels and field gradients, in VASP, 2 runs (180 to 181 atoms): 679 to 739 s each on 16 vCPUs (AMD EPYC, Intel Xeon).", "r²SCAN single point with a core hole, and its absorption at that density, in VASP, 2 runs (180 to 181 atoms): 3,065 to 3,176 s each on 16 vCPUs (AMD EPYC).", "r²SCAN single point with half a core hole, and its absorption at that density, in VASP, 2 runs (180 to 181 atoms): 2,053 to 2,734 s each on 16 vCPUs (AMD EPYC).", "LAK single point with a core hole, and its absorption at that density, in VASP, 2 runs (180 to 181 atoms): 2,806 to 3,405 s each on 16 vCPUs (AMD EPYC, Intel Xeon).", "LAK ground state, with core levels and field gradients, in VASP, 2 runs (180 to 181 atoms): 875 to 1,140 s each on 16 vCPUs (AMD EPYC, Intel Xeon)."]}